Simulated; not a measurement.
{"material": "amorphous Ca₀.₈Al₀.₂O₁.₁ on SiGe", "family": "amorphous insulators on silicon, germanium and other cubic channels", "design": {"channel": "SiGe", "host": "Ca", "guest": "Al", "share": 0.2, "nitrogen": 0}, "what": "one cell of amorphous Ca₀.₈Al₀.₂O₁.₁", "formula": "Al10Ca40O55", "method": "Quenched from the melt with the learned potential PET-MAD, which also gave the vibrations, and relaxed with its cell in r²SCAN (our DFT code). The gap with vibrations is from one snapshot, so its difference from the gap at rest is noisy. A gap is at Γ. It passes over one filled level for every 20 anions, and up to as many empty ones that are spread over fewer than ten atoms. Our DFT code is version 0.2.0, and VASP is version 6.6.1, in our patched build r10. PET-MAD gives forces in two ways, as the gradient of its energy and by a quicker direct prediction, which needn't agree with it. This cell was quenched with the gradient, and the glasses in the method's own check against measurements with the direct forces. The optical permittivity is from r²SCAN in VASP.", "check_against_measurements": {"summary": "This method failed its check, against internal photoemission from one group on 12 channels and photoemission from seven groups on silicon. Between channels, a change in the insulator's conduction edge over the channel's valence edge was 0.68 eV off (root mean square), where 0.5 was allowed and predicting no change gives 0.70. A change of insulator was 0.69 eV off for electrons, against 0.64, and 0.87 for holes, against 0.92. Without silica, both were about twice as far off as predicting no change. Against internal photoemission, the conduction edges of insulators other than silica lay 0.5 eV too low on silicon, on average, and 0.5 eV too high on germanium. Barriers for holes were 0.7 eV too high on average, and Al₂O₃'s and HfO₂'s on silicon 0.9 to 2.3 eV too high. Nine of the alloy channels weren't compared, SiGe among them. The channel's gap, which the barrier for electrons subtracts, is unchecked, as are the density, the permittivity and the bonds.", "properties": {}}, "caveats": ["By our own rule, a cell is partly crystallised if its cations' strongest Bragg peak is over half a perfect crystal's. Glassy ones have 0.15 to 0.4 of it, and some lie between.", "The hybrid's gaps of these glasses can miss those of real films by about 2 eV either way. Silica's is 9.9 eV against a measured 8.9 (Afanas'ev and Stesmans, 2000)."], "quench_ps": 13.8, "partly_crystallised": false, "density_g_cm3": 2.949, "optical_permittivity_zz": 3.135, "gap_ev": {"r2scan": 3.692, "hse06": 4.644, "dielectric_dependent_pbe0": 5.97, "dielectric_dependent_pbe0_with_vibrations": 5.594}, "cations": {"Al": {"anions_around": 4.0, "median_bond_angstrom": 1.765}, "Ca": {"anions_around": 5.475, "median_bond_angstrom": 2.352}}, "largest_force_left_ev_angstrom": 0.035, "structure_from_learned_potential": {"lattice_angstrom": [[11.581, 0.0, 0.0], [0.0, 11.581, 0.0], [0.0, 0.0, 11.581]], "sites_fractional": [["O", 0.8716, 0.3479, 0.8217], ["Al", 0.5292, 0.2907, 0.3995], ["Ca", 0.1506, 0.5982, 0.7477], ["Ca", 0.32, 0.1267, 0.8389], ["Al", 0.1792, 0.7959, 0.8868], ["Ca", 0.5818, 0.9217, 0.2507], ["O", 0.9213, 0.1738, 0.0086], ["O", 0.5423, 0.477, 0.8087], ["O", 0.4204, 0.0348, 0.2019], ["O", 0.4512, 0.0169, 0.9249], ["O", 0.6434, 0.2633, 0.3044], ["O", 0.4176, 0.8061, 0.4833], ["Ca", 0.2348, 0.7972, 0.4077], ["Ca", 0.4243, 0.8284, 0.9086], ["O", 0.284, 0.6128, 0.3591], ["Ca", 0.2242, 0.3599, 0.7239], ["Al", 0.927, 0.7507, 0.9674], ["Ca", 0.0446, 0.0558, 0.9005], ["Al", 0.3591, 0.1583, 0.2639], ["Ca", 0.4851, 0.4561, 0.6183], ["O", 0.5295, 0.8128, 0.7472], ["O", 0.9667, 0.5484, 0.4002], ["O", 0.1875, 0.3493, 0.4475], ["O", 0.6485, 0.9687, 0.4379], ["O", 0.2082, 0.1452, 0.2566], ["Al", 0.5476, 0.3396, 0.8727], ["Ca", 0.7979, 0.4767, 0.9644], ["O", 0.8274, 0.5472, 0.6834], ["O", 0.2102, 0.8336, 0.2104], ["Ca", 0.7484, 0.1773, 0.4552], ["O", 0.4861, 0.4354, 0.3794], ["O", 0.9218, 0.0775, 0.455], ["Ca", 0.5566, 0.4211, 0.175], ["Ca", 0.6497, 0.665, 0.8125], ["O", 0.1969, 0.4581, 0.8912], ["Ca", 0.4787, 0.6416, 0.3957], ["O", 0.2462, 0.7819, 0.7512], ["Ca", 0.2612, 0.19, 0.5289], ["Ca", 0.9212, 0.7187, 0.6811], ["O", 0.5892, 0.2728, 0.54], ["O", 0.1933, 0.9404, 0.92], ["Ca", 0.1677, 0.9401, 0.6624], ["O", 0.2274, 0.9915, 0.4868], ["Ca", 0.7638, 0.1988, 0.8941], ["Ca", 0.0857, 0.0281, 0.3636], ["O", 0.5938, 0.2241, 0.7826], ["O", 0.7303, 0.5049, 0.1588], ["O", 0.9828, 0.455, 0.0465], ["O", 0.383, 0.2855, 0.6571], ["Ca", 0.0442, 0.1936, 0.1541], ["Ca", 0.9959, 0.3452, 0.4352], ["O", 0.1466, 0.1499, 0.7133], ["O", 0.7909, 0.0629, 0.7637], ["O", 0.4644, 0.0654, 0.6537], ["Ca", 0.8386, 0.9871, 0.0913], ["Ca", 0.1313, 0.5781, 0.035], ["Ca", 0.3492, 0.6953, 0.1638], ["Ca", 0.5894, 0.9991, 0.7853], ["Ca", 0.2441, 0.9995, 0.1057], ["Ca", 0.3049, 0.4252, 0.303], ["O", 0.1717, 0.1811, 0.991], ["O", 0.0157, 0.8094, 0.3447], ["Ca", 0.8287, 0.9036, 0.3819], ["O", 0.0453, 0.7149, 0.8714], ["O", 0.6409, 0.3363, 0.9963], ["O", 0.0001, 0.7322, 0.1015], ["O", 0.7659, 0.8197, 0.7305], ["Ca", 0.2812, 0.3314, 0.0416], ["O", 0.4153, 0.1855, 0.403], ["O", 0.5867, 0.6198, 0.5629], ["Al", 0.901, 0.4132, 0.6878], ["Ca", 0.0342, 0.329, 0.9174], ["Ca", 0.3974, 0.7181, 0.6478], ["Ca", 0.7674, 0.2599, 0.1559], ["O", 0.9258, 0.3039, 0.2639], ["O", 0.0813, 0.7052, 0.5528], ["O", 0.8365, 0.7336, 0.4928], ["Ca", 0.9458, 0.1286, 0.6418], ["O", 0.4059, 0.2794, 0.185], ["O", 0.8973, 0.8976, 0.9299], ["O", 0.8631, 0.3157, 0.5726], ["O", 0.3203, 0.507, 0.1167], ["O", 0.3078, 0.5381, 0.6519], ["Ca", 0.7592, 0.5463, 0.5089], ["Al", 0.9764, 0.6955, 0.4406], ["Al", 0.0581, 0.8331, 0.1982], ["Ca", 0.446, 0.9928, 0.4791], ["O", 0.7575, 0.8591, 0.2066], ["O", 0.9862, 0.9393, 0.7145], ["O", 0.5224, 0.7344, 0.2358], ["O", 0.6908, 0.0992, 0.0729], ["O", 0.4115, 0.2915, 0.9191], ["O", 0.0264, 0.9825, 0.1737], ["Ca", 0.3917, 0.5479, 0.9264], ["Al", 0.5122, 0.2079, 0.6548], ["O", 0.8026, 0.6688, 0.9512], ["O", 0.052, 0.4438, 0.6701], ["Al", 0.8525, 0.9284, 0.785], ["Ca", 0.911, 0.4982, 0.2168], ["Ca", 0.6736, 0.6958, 0.116], ["Ca", 0.1736, 0.5334, 0.5028], ["Ca", 0.6454, 0.8106, 0.5726], ["Ca", 0.5125, 0.1464, 0.0554], ["O", 0.2689, 0.7111, 0.9748], ["O", 0.5283, 0.6786, 0.9755]]}, "structure_after_r2scan": {"lattice_angstrom": [[11.397, -0.367, -0.22], [-0.367, 11.18, 0.097], [-0.22, 0.097, 12.185]], "sites_fractional": [["O", 0.8621, 0.3656, 0.8302], ["Al", 0.5373, 0.3152, 0.4095], ["Ca", 0.1435, 0.5934, 0.7599], ["Ca", 0.3116, 0.1156, 0.8484], ["Al", 0.1829, 0.8062, 0.8875], ["Ca", 0.603, 0.9287, 0.2391], ["O", 0.925, 0.162, 0.9897], ["O", 0.5458, 0.4882, 0.8211], ["O", 0.414, 0.0298, 0.2149], ["O", 0.4774, 0.0287, 0.901], ["O", 0.667, 0.2659, 0.3617], ["O", 0.4008, 0.8098, 0.4785], ["Ca", 0.2167, 0.7822, 0.3977], ["Ca", 0.433, 0.8369, 0.8992], ["O", 0.262, 0.5853, 0.3901], ["Ca", 0.2436, 0.3482, 0.7585], ["Al", 0.9279, 0.7478, 0.9662], ["Ca", 0.047, 0.0559, 0.8897], ["Al", 0.3807, 0.1753, 0.2506], ["Ca", 0.4776, 0.4739, 0.6425], ["O", 0.5212, 0.8122, 0.7434], ["O", 0.9437, 0.5229, 0.4131], ["O", 0.1493, 0.3121, 0.4416], ["O", 0.6558, 0.9533, 0.4215], ["O", 0.2281, 0.1961, 0.2151], ["Al", 0.5496, 0.3391, 0.8699], ["Ca", 0.7996, 0.4625, 0.9823], ["O", 0.8427, 0.5381, 0.6617], ["O", 0.2049, 0.8105, 0.2051], ["Ca", 0.7226, 0.1381, 0.4938], ["O", 0.4839, 0.4478, 0.3576], ["O", 0.9263, 0.086, 0.4567], ["Ca", 0.5306, 0.4773, 0.1833], ["Ca", 0.6471, 0.6745, 0.8274], ["O", 0.2033, 0.4728, 0.9018], ["Ca", 0.4638, 0.6439, 0.3982], ["O", 0.2407, 0.8015, 0.7552], ["Ca", 0.2619, 0.1882, 0.5385], ["Ca", 0.9153, 0.7219, 0.6682], ["O", 0.5827, 0.3386, 0.5498], ["O", 0.2001, 0.9497, 0.9397], ["Ca", 0.1507, 0.9252, 0.6326], ["O", 0.2187, 0.0002, 0.4669], ["Ca", 0.768, 0.2007, 0.8827], ["Ca", 0.0923, 0.093, 0.3525], ["O", 0.5968, 0.2355, 0.774], ["O", 0.7327, 0.4937, 0.1597], ["O", 0.0015, 0.4366, 0.0632], ["O", 0.386, 0.2753, 0.662], ["Ca", 0.0341, 0.2389, 0.1264], ["Ca", 0.947, 0.3107, 0.4279], ["O", 0.1623, 0.1272, 0.7039], ["O", 0.7969, 0.061, 0.7591], ["O", 0.541, 0.0865, 0.5931], ["Ca", 0.8477, 0.9967, 0.092], ["Ca", 0.1404, 0.5856, 0.0427], ["Ca", 0.3681, 0.7143, 0.1425], ["Ca", 0.5943, 0.0061, 0.7568], ["Ca", 0.2268, 0.9977, 0.1236], ["Ca", 0.2831, 0.4112, 0.3146], ["O", 0.1705, 0.2029, 0.9565], ["O", 0.008, 0.7725, 0.3368], ["Ca", 0.8433, 0.9001, 0.3742], ["O", 0.0466, 0.7148, 0.881], ["O", 0.6472, 0.3137, 0.9837], ["O", 0.99, 0.7251, 0.1001], ["O", 0.7605, 0.8102, 0.7278], ["Ca", 0.294, 0.326, 0.0501], ["O", 0.412, 0.2076, 0.3922], ["O", 0.574, 0.6211, 0.5562], ["Al", 0.8989, 0.4007, 0.6935], ["Ca", 0.0381, 0.3453, 0.9045], ["Ca", 0.3773, 0.7304, 0.6419], ["Ca", 0.7285, 0.2699, 0.1926], ["O", 0.9185, 0.2953, 0.2503], ["O", 0.0768, 0.7004, 0.5514], ["O", 0.8313, 0.7311, 0.4918], ["Ca", 0.9616, 0.1254, 0.6386], ["O", 0.4562, 0.2806, 0.1666], ["O", 0.8929, 0.8971, 0.9288], ["O", 0.8581, 0.2903, 0.5933], ["O", 0.3275, 0.5126, 0.1256], ["O", 0.2966, 0.5359, 0.6689], ["Ca", 0.7347, 0.5168, 0.513], ["Al", 0.963, 0.6758, 0.4454], ["Al", 0.0491, 0.8207, 0.2044], ["Ca", 0.4454, 0.9976, 0.4436], ["O", 0.7752, 0.8549, 0.2045], ["O", 0.9841, 0.9284, 0.7183], ["O", 0.5346, 0.7072, 0.2353], ["O", 0.6833, 0.0832, 0.1286], ["O", 0.4051, 0.3002, 0.9094], ["O", 0.0348, 0.9802, 0.1926], ["Ca", 0.3932, 0.5513, 0.9287], ["Al", 0.5276, 0.2293, 0.6442], ["O", 0.7992, 0.6579, 0.9529], ["O", 0.0579, 0.4125, 0.7024], ["Al", 0.8511, 0.9221, 0.7867], ["Ca", 0.9194, 0.5015, 0.2225], ["Ca", 0.6914, 0.6962, 0.1175], ["Ca", 0.1492, 0.5029, 0.5217], ["Ca", 0.6487, 0.8065, 0.5647], ["Ca", 0.5268, 0.1452, 0.0459], ["O", 0.2787, 0.7191, 0.9671], ["O", 0.5317, 0.6944, 0.9879]]}, "run_times": ["r²SCAN and HSE06 on the channel's crystal in our DFT code (8 atoms): 40 s on 16 vCPUs (AMD EPYC).", "melt and quench of the insulator on the channel with PET-MAD, 10 runs (230 atoms): 510 to 1,354 s each on 16 vCPUs (AMD EPYC, Intel Xeon).", "r²SCAN relaxation of the stack in our DFT code, 10 runs (230 atoms): 364 to 640 s each on 16 vCPUs (Intel Xeon).", "melt, quench and vibrations of the glass with PET-MAD, on its energy's gradient, 6 runs (105 atoms): 3,634 to 4,591 s each on 4 vCPUs (AMD EPYC).", "r²SCAN relaxation of the glass in our DFT code, 6 runs (105 atoms): 184 to 454 s each on 16 vCPUs (AMD EPYC, Intel Xeon).", "levels of the glass in our DFT code, once with HSE06 and twice with dielectric-dependent PBE0, 6 runs (105 atoms): 200 to 403 s each on 16 vCPUs (AMD EPYC, Intel Xeon)."]}